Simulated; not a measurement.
{"series": "Core levels after adsorption of compounds of Al on α-quartz SiO₂(0001) with 9.7 geminal silanols per nm²", "what_changes": "the ligands", "about": "These values are gathered from the members' own records, and the series may have further members that aren't given here. A pair of members is compared in the methods that have both. The methods disagree on it if two put it in opposite orders, each by more than any stated margin, and it's otherwise too close to tell if one is within that margin. Signs are counted likewise. A percentage is null where the mean size is within the margin. Agreement between methods doesn't show that they're right.", "quantities": [{"quantity": "Al 2p3/2 binding energy from the clean face's vacuum level, in eV", "methods_and_checks": ["Plane-wave PAW DFT in VASP 6.6.1, as the difference of total energies with and without a core hole, corrected on a surface for the hole's periodic images. Each functional takes the same structure, which r²SCAN+rVV10 in our DFT code relaxed, mostly from a learned potential's proposal. Each element's binding energies are tied to one measured line, so the functionals' agreement on their size shows little, and it's their changes between members that test them. The runs have a frozen core, and on our test molecules r²SCAN's 2p shifts of Al, Si, P and S were on average 6 to 7% larger than all-electron PySCF's, by up to 0.6 eV, and some metals' were off by as large a share or more. A small shift whose initial- and final-state parts nearly cancel can be off by a larger one. A member with unlike atoms of an element gives the sort that its note names. Unless the quantity names an element, that atom can be of another element from one member to the next, as the one that binds comes first. Outside metals each face has its own zero, its vacuum level, so a change of binding energy between faces includes that of their potentials, and spectra wouldn't show it as it stands. Members can differ in their site and coverage, and their own records have the known errors."], "members": [{"member": "AlCl3", "note": "2p3/2 of Al in AlCl3, bonded to 3 Cl, and to O of the surface; its sort is unchecked against measurements", "r²SCAN": 80.85, "HSE06": 80.81, "PBEsol": 80.57}, {"member": "AlMe2Cl", "note": "2p3/2 of Al in AlMe2Cl, bonded to 2 C and Cl, and to O of the surface; its sort is unchecked against measurements", "r²SCAN": 78.9, "HSE06": 78.85, "PBEsol": 78.76}, {"member": "AlMe3", "note": "2p3/2 of Al in AlMe3, bonded to 3 C, and to O of the surface; its sort is unchecked against measurements", "r²SCAN": 77.9, "HSE06": 77.84, "PBEsol": 77.81}, {"member": "AlMe2(OiPr)", "note": "2p3/2 of Al in AlMe2(OiPr), bonded to O and 2 C, and to O of the surface; its sort is unchecked against measurements", "r²SCAN": 78.54, "HSE06": 78.5, "PBEsol": 78.42}, {"member": "AlEt3", "note": "2p3/2 of Al in AlEt3, bonded to 3 C, and to O of the surface; its sort is unchecked against measurements", "r²SCAN": 77.67, "HSE06": 77.62, "PBEsol": 77.58}], "agreement": {"margin": 0.1, "all methods": {"on_each_member's_sign": {"agree": 5, "disagree": 0}, "on_each_pair's_order": {"agree": 10, "disagree": 0}}, "HSE06 against r²SCAN": {"on_each_member's_sign": {"agree": 5, "disagree": 0}, "on_each_pair's_order": {"agree": 10, "disagree": 0}, "mean_difference": -0.048, "mean_absolute_difference_as_percent_of_the_mean_size": 0.1, "mean_absolute_difference_in_changes_between_members_as_percent_of_their_mean_size": 0.7}, "PBEsol against r²SCAN": {"on_each_member's_sign": {"agree": 5, "disagree": 0}, "on_each_pair's_order": {"agree": 10, "disagree": 0}, "mean_difference": -0.144, "mean_absolute_difference_as_percent_of_the_mean_size": 0.2, "mean_absolute_difference_in_changes_between_members_as_percent_of_their_mean_size": 5.8}}}, {"quantity": "shift of the named atom's line from the free molecule's, in eV", "methods_and_checks": ["Plane-wave PAW DFT in VASP 6.6.1, as the difference of total energies with and without a core hole, corrected on a surface for the hole's periodic images. Each functional takes the same structure, which r²SCAN+rVV10 in our DFT code relaxed, mostly from a learned potential's proposal. Each element's binding energies are tied to one measured line, so the functionals' agreement on their size shows little, and it's their changes between members that test them. The runs have a frozen core, and on our test molecules r²SCAN's 2p shifts of Al, Si, P and S were on average 6 to 7% larger than all-electron PySCF's, by up to 0.6 eV, and some metals' were off by as large a share or more. A small shift whose initial- and final-state parts nearly cancel can be off by a larger one. A member with unlike atoms of an element gives the sort that its note names. Unless the quantity names an element, that atom can be of another element from one member to the next, as the one that binds comes first. Outside metals each face has its own zero, its vacuum level, so a change of binding energy between faces includes that of their potentials, and spectra wouldn't show it as it stands. Members can differ in their site and coverage, and their own records have the known errors."], "members": [{"member": "AlCl3", "note": "2p3/2 of Al in AlCl3, bonded to 3 Cl, and to O of the surface; counted from free AlCl3's Al bonded to 3 Cl; its sort is unchecked against measurements", "r²SCAN": -1.79, "HSE06": -1.83, "PBEsol": -1.84}, {"member": "AlMe2Cl", "note": "2p3/2 of Al in AlMe2Cl, bonded to 2 C and Cl, and to O of the surface; counted from free AlMe2Cl's Al bonded to 2 C and Cl; its sort is unchecked against measurements", "r²SCAN": -1.55, "HSE06": -1.58, "PBEsol": -1.61}, {"member": "AlMe3", "note": "2p3/2 of Al in AlMe3, bonded to 3 C, and to O of the surface; counted from free AlMe3's Al bonded to 3 C; its sort is unchecked against measurements", "r²SCAN": -1.44, "HSE06": -1.46, "PBEsol": -1.51}, {"member": "AlMe2(OiPr)", "note": "2p3/2 of Al in AlMe2(OiPr), bonded to O and 2 C, and to O of the surface; counted from free AlMe2(OiPr)'s Al bonded to O and 2 C; its sort is unchecked against measurements", "r²SCAN": -0.9, "HSE06": -0.93, "PBEsol": -0.95}, {"member": "AlEt3", "note": "2p3/2 of Al in AlEt3, bonded to 3 C, and to O of the surface; counted from free AlEt3's Al bonded to 3 C; its sort is unchecked against measurements", "r²SCAN": -1.23, "HSE06": -1.26, "PBEsol": -1.29}], "agreement": {"margin": 0.1, "all methods": {"on_each_member's_sign": {"agree": 5, "disagree": 0}, "on_each_pair's_order": {"agree": 9, "disagree": 0, "too_close_to_tell": 1}}, "HSE06 against r²SCAN": {"on_each_member's_sign": {"agree": 5, "disagree": 0}, "on_each_pair's_order": {"agree": 10, "disagree": 0}, "mean_difference": -0.03, "mean_absolute_difference_as_percent_of_the_mean_size": 2.2, "mean_absolute_difference_in_changes_between_members_as_percent_of_their_mean_size": 1.9}, "PBEsol against r²SCAN": {"on_each_member's_sign": {"agree": 5, "disagree": 0}, "on_each_pair's_order": {"agree": 9, "disagree": 0, "too_close_to_tell": 1}, "mean_difference": -0.058, "mean_absolute_difference_as_percent_of_the_mean_size": 4.2, "mean_absolute_difference_in_changes_between_members_as_percent_of_their_mean_size": 2.4}}}, {"quantity": "Cl 2p3/2 binding energy from the clean face's vacuum level, in eV", "methods_and_checks": ["Plane-wave PAW DFT in VASP 6.6.1, as the difference of total energies with and without a core hole, corrected on a surface for the hole's periodic images. Each functional takes the same structure, which r²SCAN+rVV10 in our DFT code relaxed, mostly from a learned potential's proposal. Each element's binding energies are tied to one measured line, so the functionals' agreement on their size shows little, and it's their changes between members that test them. The runs have a frozen core, and on our test molecules r²SCAN's 2p shifts of Al, Si, P and S were on average 6 to 7% larger than all-electron PySCF's, by up to 0.6 eV, and some metals' were off by as large a share or more. A small shift whose initial- and final-state parts nearly cancel can be off by a larger one. A member with unlike atoms of an element gives the sort that its note names. Unless the quantity names an element, that atom can be of another element from one member to the next, as the one that binds comes first. Outside metals each face has its own zero, its vacuum level, so a change of binding energy between faces includes that of their potentials, and spectra wouldn't show it as it stands. Members can differ in their site and coverage, and their own records have the known errors."], "members": [{"member": "AlCl3", "note": "2p3/2 of Cl in AlCl3, bonded to Al; its sort is unchecked against measurements", "r²SCAN": 204.76, "HSE06": 204.74, "PBEsol": 204.74}, {"member": "AlMe2Cl", "note": "2p3/2 of Cl in AlMe2Cl, bonded to Al; its sort is unchecked against measurements", "r²SCAN": 204.26, "HSE06": 204.22, "PBEsol": 204.26}], "agreement": {"margin": 0.1, "all methods": {"on_each_member's_sign": {"agree": 2, "disagree": 0}, "on_each_pair's_order": {"agree": 1, "disagree": 0}}, "HSE06 against r²SCAN": {"on_each_member's_sign": {"agree": 2, "disagree": 0}, "on_each_pair's_order": {"agree": 1, "disagree": 0}, "mean_difference": -0.03, "mean_absolute_difference_as_percent_of_the_mean_size": 0.0, "mean_absolute_difference_in_changes_between_members_as_percent_of_their_mean_size": 4.0}, "PBEsol against r²SCAN": {"on_each_member's_sign": {"agree": 2, "disagree": 0}, "on_each_pair's_order": {"agree": 1, "disagree": 0}, "mean_difference": -0.01, "mean_absolute_difference_as_percent_of_the_mean_size": 0.0, "mean_absolute_difference_in_changes_between_members_as_percent_of_their_mean_size": 4.0}}}, {"quantity": "shift from the substrate's own line, of a surface atom that the species has changed, in eV", "methods_and_checks": ["Plane-wave PAW DFT in VASP 6.6.1, as the difference of total energies with and without a core hole, corrected on a surface for the hole's periodic images. Each functional takes the same structure, which r²SCAN+rVV10 in our DFT code relaxed, mostly from a learned potential's proposal. Each element's binding energies are tied to one measured line, so the functionals' agreement on their size shows little, and it's their changes between members that test them. The runs have a frozen core, and on our test molecules r²SCAN's 2p shifts of Al, Si, P and S were on average 6 to 7% larger than all-electron PySCF's, by up to 0.6 eV, and some metals' were off by as large a share or more. A small shift whose initial- and final-state parts nearly cancel can be off by a larger one. A member with unlike atoms of an element gives the sort that its note names. Unless the quantity names an element, that atom can be of another element from one member to the next, as the one that binds comes first. Outside metals each face has its own zero, its vacuum level, so a change of binding energy between faces includes that of their potentials, and spectra wouldn't show it as it stands. Members can differ in their site and coverage, and their own records have the known errors."], "members": [{"member": "AlCl3", "note": "1s of surface O bonded to H and Si, and to Al of the species; its sort is unchecked against measurements", "r²SCAN": 1.52, "HSE06": 1.54, "PBEsol": 1.42}, {"member": "AlMe2Cl", "note": "1s of surface O bonded to H and Si, and to Al of the species; its sort is unchecked against measurements", "r²SCAN": 0.97, "HSE06": 0.96, "PBEsol": 0.89}, {"member": "AlMe3", "note": "1s of surface O bonded to H and Si, and to Al of the species; its sort is unchecked against measurements", "r²SCAN": 0.8, "HSE06": 0.79, "PBEsol": 0.72}, {"member": "AlMe2(OiPr)", "note": "1s of surface O bonded to H and Si, and to Al of the species; its sort is unchecked against measurements", "r²SCAN": 1.0, "HSE06": 1.0, "PBEsol": 0.92}, {"member": "AlEt3", "note": "1s of surface O bonded to H and Si, and to Al of the species; its sort is unchecked against measurements", "r²SCAN": 1.02, "HSE06": 1.02, "PBEsol": 0.93}], "agreement": {"margin": 0.1, "all methods": {"on_each_member's_sign": {"agree": 5, "disagree": 0}, "on_each_pair's_order": {"agree": 7, "disagree": 0, "too_close_to_tell": 3}}, "HSE06 against r²SCAN": {"on_each_member's_sign": {"agree": 5, "disagree": 0}, "on_each_pair's_order": {"agree": 7, "disagree": 0, "too_close_to_tell": 3}, "mean_difference": 0.0, "mean_absolute_difference_as_percent_of_the_mean_size": 0.8, "mean_absolute_difference_in_changes_between_members_as_percent_of_their_mean_size": 4.7}, "PBEsol against r²SCAN": {"on_each_member's_sign": {"agree": 5, "disagree": 0}, "on_each_pair's_order": {"agree": 7, "disagree": 0, "too_close_to_tell": 3}, "mean_difference": -0.086, "mean_absolute_difference_as_percent_of_the_mean_size": 8.1, "mean_absolute_difference_in_changes_between_members_as_percent_of_their_mean_size": 3.4}}}, {"quantity": "C 1s binding energy from the clean face's vacuum level, in eV", "methods_and_checks": ["Plane-wave PAW DFT in VASP 6.6.1, as the difference of total energies with and without a core hole, corrected on a surface for the hole's periodic images. Each functional takes the same structure, which r²SCAN+rVV10 in our DFT code relaxed, mostly from a learned potential's proposal. Each element's binding energies are tied to one measured line, so the functionals' agreement on their size shows little, and it's their changes between members that test them. The runs have a frozen core, and on our test molecules r²SCAN's 2p shifts of Al, Si, P and S were on average 6 to 7% larger than all-electron PySCF's, by up to 0.6 eV, and some metals' were off by as large a share or more. A small shift whose initial- and final-state parts nearly cancel can be off by a larger one. A member with unlike atoms of an element gives the sort that its note names. Unless the quantity names an element, that atom can be of another element from one member to the next, as the one that binds comes first. Outside metals each face has its own zero, its vacuum level, so a change of binding energy between faces includes that of their potentials, and spectra wouldn't show it as it stands. Members can differ in their site and coverage, and their own records have the known errors."], "members": [{"member": "AlMe2Cl", "note": "1s of C in AlMe2Cl, bonded to 3 H and Al; its sort is unchecked against measurements", "r²SCAN": 288.53, "HSE06": 288.56, "PBEsol": 288.6}, {"member": "AlMe3", "note": "1s of C in AlMe3, bonded to 3 H and Al; its sort is unchecked against measurements", "r²SCAN": 288.3, "HSE06": 288.32, "PBEsol": 288.35}, {"member": "AlMe2(OiPr)", "note": "1s of C in AlMe2(OiPr), bonded to 3 H and Al; its sort is unchecked against measurements", "r²SCAN": 288.56, "HSE06": 288.6, "PBEsol": 288.63}, {"member": "AlEt3", "note": "1s of C in AlEt3, bonded to 2 H, C and Al; its sort is unchecked against measurements", "r²SCAN": 288.37, "HSE06": 288.41, "PBEsol": 288.47}], "agreement": {"margin": 0.1, "all methods": {"on_each_member's_sign": {"agree": 4, "disagree": 0}, "on_each_pair's_order": {"agree": 4, "disagree": 0, "too_close_to_tell": 2}}, "HSE06 against r²SCAN": {"on_each_member's_sign": {"agree": 4, "disagree": 0}, "on_each_pair's_order": {"agree": 4, "disagree": 0, "too_close_to_tell": 2}, "mean_difference": 0.0325, "mean_absolute_difference_as_percent_of_the_mean_size": 0.0, "mean_absolute_difference_in_changes_between_members_as_percent_of_their_mean_size": 7.4}, "PBEsol against r²SCAN": {"on_each_member's_sign": {"agree": 4, "disagree": 0}, "on_each_pair's_order": {"agree": 4, "disagree": 0, "too_close_to_tell": 2}, "mean_difference": 0.0725, "mean_absolute_difference_as_percent_of_the_mean_size": 0.0, "mean_absolute_difference_in_changes_between_members_as_percent_of_their_mean_size": 16.0}}}]}